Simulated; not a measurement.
{"formula": "SrTiO3", "space_group": "Pm-3m", "property": "shifts of the vibrations at Γ with pressure", "method": {"name": "harmonic modes at Γ, from force constants by perturbation theory in r²SCAN, in cells with 2% less and more volume, with the shape and atoms relaxed", "program": "The DFT code, with our own scripts for the modes and their slopes", "known_error": "In our tests on 14 insulators without moments, half of 62 measured slopes, all under 10 cm⁻¹ per GPa, were met within 0.4, and nine in ten within 1.1."}, "notes": ["A Grüneisen parameter is −d ln ν/d ln V, and a slope is that times the frequency over the bulk modulus, both at zero pressure and 0 K.", "A line whose frequency is imaginary or zero is given no shift.", "In our tests, two codes' Grüneisen parameters differed by up to 0.15 for lines above 170 cm⁻¹, and mostly by up to 0.4 for those from 90 to 150, and none under 90 was compared. For a line near 90 cm⁻¹ that pressure softens fast, they were −5.9 and −4.4.", "Polar modes are taken at their transverse frequencies.", "A negative frequency is an imaginary one.", "The remaining notes are on the crystal's structure and ground state.", "The gap in r²SCAN is typically 20 to 30% too narrow, by our tests."], "caution": "Some of these results are doubtful; see the notes after them.", "structure": {"cell": {"a": 3.907}, "sites": [["Sr", "1a", 0, 0, 0], ["Ti", "1b", 0.5, 0.5, 0.5], ["O", "3c", 0, 0.5, 0.5]], "relaxed_in": "r²SCAN", "starting_structure": "a measured one from the Crystallography Open Database"}, "values": {"highest_mode_slope_cm-1_per_GPa": null, "highest_mode_gruneisen_parameter": null, "least_gruneisen_parameter_of_modes_from_50_cm-1": null, "modes": [{"frequency_cm-1": -87, "symmetry": "T1u", "allowed_in": "infrared", "gruneisen_parameter": null, "slope_cm-1_per_GPa": null, "kinetic_energy_and_motion": "O 67%, Ti 28%; stretches Ti–O"}, {"frequency_cm-1": 161, "symmetry": "T1u", "allowed_in": "infrared", "gruneisen_parameter": null, "slope_cm-1_per_GPa": null, "kinetic_energy_and_motion": "Sr 48%, Ti 45%"}, {"frequency_cm-1": 250, "symmetry": "T2u", "allowed_in": "neither Raman nor infrared", "gruneisen_parameter": null, "slope_cm-1_per_GPa": null, "kinetic_energy_and_motion": "O 100%"}, {"frequency_cm-1": 536, "symmetry": "T1u", "allowed_in": "infrared", "gruneisen_parameter": null, "slope_cm-1_per_GPa": null, "kinetic_energy_and_motion": "O 100%; stretches Ti–O"}], "bulk_modulus_GPa": 190}, "measured": ["The measured highest infrared-active phonon that isn't an LO mode is 546 cm⁻¹, at room temperature, by infrared reflectivity, on a bulk crystal (Xu et al., Nature Communications, 2024).", "A measured frequency includes anharmonicity, which a harmonic one leaves out, and a mode that the measurement doesn't see can lie higher.", "Measured: bulk modulus 177 GPa (cubic perovskite, 298 K).", "Measured: bulk modulus 168.6 GPa (pulse-echo ultrasonics at ambient conditions).", "Measured: bulk modulus 174 GPa (perovskite, isotropic aggregate)."], "ground_state": {"method": "r²SCAN", "program": "dft", "energy_above_hull_meV_per_atom": 0, "magnetic_order": "none"}, "notes_on_the_results": {"notes": ["An imaginary frequency means that in r²SCAN the crystal would distort along that vibration. Moving the atoms along the vibration at 87i cm⁻¹ would lower the space group to P4mm, R3m or Amm2, or further, depending on how its components are combined.", "No shift counts as a value, since the structure is unstable as calculated.", "Its harmonic spectrum, by frozen waves, has a mode of 86i cm⁻¹ at Γ, so the crystal may distort at 0 K, and all of this is for the undistorted structure."]}, "run_times": {"this_property": ["r²SCAN relaxation in a fixed cell, 3 runs (5 atoms, 686 k-points, 1 step): 3 to 4 s each on 4 vCPUs (Intel Xeon), summing to 11 s.", "r²SCAN DFPT Γ-point phonons with their ground state, 3 runs (5 atoms, 256 k-points): 30 to 36 s each on 4 vCPUs (Intel Xeon), summing to 97 s.", "Together these used 7.2 vCPU-minutes."]}}